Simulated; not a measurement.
{"formula": "Sr2Co(OH)6", "space_group": "P2_1/c", "property": "electric field gradients and quadrupole couplings", "method": {"name": "r²SCAN+U (U = 2.3 eV on Co)", "program": "dft", "known_error": "In our tests on 74 crystals, none a known magnet or with a U, 83 quadrupole couplings lay typically 10% from the measured ones, but small ones can be far off, and in four salts with nearly degenerate d orbitals Fe's Mössbauer splittings were mostly 1.6 to 3 times too large."}, "notes": ["The gradients are for atoms at rest. Vzz is the tensor's principal value of largest size. A coupling is the size of eQVzz/h, for the isotope's tabulated quadrupole moment Q (Stone, IAEA, INDC(NDS)-0833, 2021). A site's number counts its element's sites in the structure's order.", "The gradients are those of the magnetic state, whose order, uneven filling of the orbitals or slight distortion can give a site a gradient or an asymmetry that the structure's symmetry forbids. Where it makes a site's atoms differ, the largest is given. An NQR line leaves out the hyperfine field of that order, which would split it.", "Our tests had no ²H. Where water or a CH₃, NH₃ or NH₄ group turns, a measured coupling is an average, and can be far smaller.", "The remaining notes are on the crystal's structure and ground state.", "In our tests on oxides, the gap in r²SCAN with a U missed measured ones by 0.5 eV on average, and was about as often too wide as too narrow.", "r²SCAN+U can choose the wrong magnetic order, or give one to a crystal that really has none."], "caution": "The crystal's structure or ground state is in some doubt; see the notes after the results.", "structure": {"cell": {"a": 5.726, "b": 6.175, "c": 9.884, "beta": 125.07}, "sites": [["Sr", "4e", 0.2804, 0.0743, 0.7472], ["Co", "2a", 0, 0, 0], ["O", "4e", 0.1438, 0.0295, 0.2494], ["O", "4e", 0.2209, 0.7158, 0.0489], ["O", "4e", 0.3726, 0.2047, 0.0524], ["H", "4e", 0.2993, 0.5722, 0.8128], ["H", "4e", 0.2768, 0.1854, 0.4672], ["H", "4e", 0.3066, 0.7111, -0.0114]], "relaxed_in": "r²SCAN+U (U = 2.3 eV on Co)", "starting_structure": "a measured one from the Crystallography Open Database"}, "values": {"sites": {"Sr": {"Vzz_1e21_V_per_m2": -2.45, "asymmetry": 0.62, "isotope": "87Sr", "quadrupole_coupling_size_MHz": 18.0, "highest_NQR_line_MHz": 2.91}, "Co": {"Vzz_1e21_V_per_m2": 10.8, "asymmetry": 0.13, "Vzz_axis": "at 65° to its shortest bond (to O)", "isotope": "59Co", "quadrupole_coupling_size_MHz": 110, "highest_NQR_line_MHz": 23.5}, "O1": {"Vzz_1e21_V_per_m2": 12.0, "asymmetry": 0.36, "isotope": "17O", "quadrupole_coupling_size_MHz": 7.42, "highest_NQR_line_MHz": 2.17}, "O2": {"Vzz_1e21_V_per_m2": 12.2, "asymmetry": 0.19, "isotope": "17O", "quadrupole_coupling_size_MHz": 7.55, "highest_NQR_line_MHz": 2.25}, "O3": {"Vzz_1e21_V_per_m2": 11.6, "asymmetry": 0.3, "isotope": "17O", "quadrupole_coupling_size_MHz": 7.15, "highest_NQR_line_MHz": 2.11}, "H1": {"Vzz_1e21_V_per_m2": 4.08, "asymmetry": 0.04, "isotope": "2H", "quadrupole_coupling_size_MHz": 0.282, "highest_NQR_line_MHz": 0.214}, "H2": {"Vzz_1e21_V_per_m2": 4.05, "asymmetry": 0.01, "isotope": "2H", "quadrupole_coupling_size_MHz": 0.28, "highest_NQR_line_MHz": 0.21}, "H3": {"Vzz_1e21_V_per_m2": 4.25, "asymmetry": 0.01, "isotope": "2H", "quadrupole_coupling_size_MHz": 0.294, "highest_NQR_line_MHz": 0.221}}}, "ground_state": {"method": "r²SCAN+U", "program": "dft", "energy_above_hull_meV_per_atom": 0, "magnetic_order": "antiferromagnetic"}, "notes_on_the_results": {"notes": ["Among the atoms of Co, Vzz lies along 2 different directions.", "By Löwdin's projections, Co's d orbitals hold 7.24 electrons, and dxy + dx²−y² − (dxz + dyz)/2 − dz² is +0.36, with z along the axis of Vzz. These counts move charge from anions to cations, so they compare only between sites with like neighbours, and to about 0.03 electron. A positive imbalance makes Vzz more positive, but uneven p orbitals, which aren't counted, often outweigh it.", "The remaining notes are on the crystal's structure and ground state.", "The electrons with a U may settle in several states, and this is the lowest that a search found in this cell."]}, "run_times": {"this_property": ["r²SCAN+U single point with electric field gradients (30 atoms, 140 k-points, spin-polarised): 48 s on 16 vCPUs (AMD EPYC).", "r²SCAN+U single point (30 atoms, 140 k-points, spin-polarised): 85 s on 16 vCPUs (AMD EPYC).", "Together these used 35 vCPU-minutes."]}}